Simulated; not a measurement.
{"material": "amorphous SiO₂/largely crystalline HfO₂ with an oxide layer of Mg, at 3.6×10¹⁴ cations/cm²", "family": "thinner and thicker dipole layers between amorphous silica and largely crystalline hafnia", "design": {"dopant": "Mg", "codopant": null, "share": 50, "cations": 4}, "added_cations_1e14_per_cm2": {"Mg": 3.63}, "method": "Learned potentials made this structure. NEP89 quenched the two films, and PET-MAD relaxed them, and then, with every mass set to 25 u, melted the middle of the stack at 5000 K, held it at 3200 K for 4.5 ps, cooled it to 1400 K in 9 ps and then to 100 K, and relaxed it. r²SCAN at 500 eV (PAW, Γ point, dipole correction) then relaxed it for up to 12 steps, towards 0.12 eV/Å. Atoms tagged 0 stayed where the potentials put them, and those tagged 2 moved as one body. The undoped stacks' and crystalline oxides' values were calculated beforehand in the DFT code, with the same PAW files. A threshold shift is the vacuum step of a blank, which is the same stack with a layer of HfO₂, less this stack's. The blank's layer has as many cations as this one. What HSE06 adds to the blank is taken from a blank with eight. No cell was tested for whether bonds still join the silica to the hafnia.", "check_against_measurements": "At this dose the method failed its check. With La, Al and Y, mean shifts from the blank were 0.165 V off, where predicting no shift gives 0.166, though the three came out in the measured order. From the stack with no layer, which wasn't the check's zero, they were 0.05 V off. The measured values were interpolated or scaled from other doses, and the other elements and quantities are unchecked at this one. Measured with Mg alone, in other stacks: −0.2 V (Ritzenthaler et al., ICICDT 2015) and −0.5 V (Sato et al., VLSI Symposium 2008), both at unknown doses.", "limits": "There is no silicon channel, gate metal or fixed charge, and the layer was put at the interface by hand. The potentials have no explicit long-range electrostatics. PET-MAD's energies favour large dipoles more than r²SCAN's do, so it probably exaggerates differences between layers. The slab's free faces can set its gap. The melt's height is fixed by an assumed volume for each oxide, which the added thickness mostly repeats.", "note": "This is one small glass. Its step scatters from glass to glass by 0.6 to 1.2 V, depending on the layer, so only the mean of many is a prediction. A state's shares are as the DFT code divides it among the atoms, and another division would give other shares.", "zero_of_the_shifts": "The blank only adds HfO₂ to HfO₂, which should shift nothing, yet its vacuum step lies 0.21 ± 0.05 V from that of the stack with no layer, for an unknown cause. So the zero of these shifts is unsure by about that much, and those from the blank were mostly more negative than the measured ones.", "threshold_shift_of_all_cells_V": {"mean": -0.235, "standard_error": 0.078, "cells": 127, "mean_from_the_stack_with_no_layer": -0.021}, "r2SCAN": {"vacuum_step_hafnia_less_silica_eV": -2.169, "slab_gap_eV": 3.873, "highest_filled_state_shares": {"O": 0.95, "Si": 0.03, "Hf": 0.01, "Mg": 0.02}, "lowest_empty_state_shares": {"O": 0.4, "Si": 0.0, "Hf": 0.6, "Mg": 0.0}, "threshold_shift_V": 0.213, "largest_force_left_eV_per_angstrom": 0.119, "dopants": {"Mg": {"effective_coordination_number": 4.32, "oxygen_bond_angstrom": 2.045, "share_of_its_oxygens_on_Si": 0.5, "share_of_its_oxygens_on_Hf": 0.69}}, "Si_O_Si_bridges": 42, "oxygens_on_one_Si": 12, "O_O_bonds": 0}, "structure_from_the_learned_potentials": {"cell_angstrom": [10.5, 10.5, 27.0], "elements": "O O O O O Si O Si O O O O Si O Si O Si O Si O O O O Si O Si Si Si O Si O O O Si O Si Si O Si Si O O Si O O Si O Si O O O O O O O Si Si O O O O Si O O O O O O Si O O Si O O O O Hf O Hf Hf Hf Hf O O O O O O O Hf O O O O O O Hf O Hf Hf O O O O O O Hf O O O O Hf O Hf O O O Hf O Hf O O O O Hf O O O O O Hf Hf Hf O O Hf Hf O O Hf O Hf Hf Hf Mg O O Mg Mg O O Mg", "tags": "11101000101010011001111111101001000111111101001000110011101000000100001011211122222121222121112122121111212211212121222222112212221211111211211211111111", "positions_angstrom": [[4.097, 1.978, 9.935], [2.807, 7.567, 9.739], [5.284, 7.097, 10.729], [7.817, 4.798, 7.889], [3.913, 0.502, 16.429], [1.522, 1.25, 6.138], [5.402, 3.393, 7.632], [4.64, 0.647, 6.27], [2.175, 6.79, 14.354], [2.52, 8.545, 5.318], [3.917, 5.018, 9.646], [1.077, 5.396, 6.619], [4.38, 0.488, 9.322], [9.558, 6.74, 7.85], [8.636, 4.002, 6.733], [9.444, 1.111, 9.304], [3.499, 7.246, 13.496], [3.071, 0.876, 6.024], [10.462, 2.067, 8.492], [9.259, 10.087, 14.412], [9.582, 5.22, 9.958], [7.503, 6.714, 9.525], [9.983, 2.022, 14.195], [8.466, 6.706, 13.382], [7.336, 0.952, 10.854], [10.103, 0.588, 13.458], [2.681, 10.307, 13.095], [1.106, 8.886, 6.036], [7.412, 6.354, 12.186], [4.436, 5.568, 5.637], [0.708, 10.421, 5.576], [0.566, 3.114, 9.602], [4.964, 9.688, 5.636], [10.241, 6.297, 6.431], [1.336, 2.779, 5.533], [6.504, 10.146, 11.383], [3.836, 6.488, 10.428], [9.697, 0.58, 11.905], [3.448, 2.031, 11.431], [8.858, 1.406, 10.808], [3.313, 6.216, 12.072], [9.084, 5.446, 14.258], [2.011, 4.146, 6.165], [9.022, 2.981, 11.198], [1.316, 8.785, 7.662], [4.153, 4.334, 8.117], [4.186, 3.138, 12.378], [5.995, 3.208, 6.108], [0.04, 7.7, 5.653], [4.352, 5.691, 7.258], [0.486, 4.528, 12.079], [1.035, 10.16, 13.345], [7.597, 3.036, 6.002], [9.241, 5.176, 5.764], [2.946, 10.22, 9.17], [10.243, 3.965, 10.723], [6.897, 7.231, 10.91], [9.753, 3.099, 7.474], [7.332, 8.764, 11.095], [5.626, 4.54, 5.243], [3.855, 8.33, 7.557], [4.02, 8.399, 5.928], [4.667, 7.1, 5.191], [5.421, 1.825, 5.504], [1.115, 1.322, 7.684], [5.299, 10.098, 10.283], [2.792, 3.655, 7.518], [5.012, 0.698, 7.854], [2.661, 8.774, 8.58], [3.067, 4.83, 5.123], [3.25, 0.444, 11.739], [8.626, 5.834, 8.819], [0.088, 7.966, 16.181], [5.654, 5.558, 18.146], [2.193, 1.959, 21.875], [2.148, 5.572, 18.22], [0.6, 9.73, 17.526], [6.965, 10.431, 16.013], [7.443, 8.356, 21.448], [2.191, 5.77, 20.353], [0.442, 8.358, 21.451], [0.443, 3.106, 21.45], [7.443, 6.883, 20.06], [9.17, 10.391, 17.944], [0.442, 9.608, 19.866], [1.832, 3.537, 14.459], [0.443, 1.635, 20.061], [5.693, 7.212, 21.874], [0.443, 4.358, 19.868], [5.774, 6.661, 16.183], [9.19, 9.65, 21.822], [3.225, 8.786, 13.1], [2.145, 3.078, 17.486], [7.846, 7.664, 17.219], [9.191, 1.959, 21.874], [7.67, 7.47, 14.669], [3.943, 8.356, 21.452], [7.441, 1.634, 20.06], [3.887, 9.613, 17.786], [5.692, 5.77, 20.352], [9.426, 2.892, 17.583], [5.361, 8.342, 17.188], [2.347, 8.392, 17.239], [9.669, 7.613, 12.915], [2.192, 7.21, 21.877], [9.177, 5.455, 18.139], [5.691, 0.521, 20.35], [9.192, 7.21, 21.876], [5.715, 0.258, 18.269], [5.712, 2.975, 18.094], [3.94, 4.356, 19.869], [9.044, 6.413, 16.207], [7.442, 9.607, 19.865], [1.978, 6.605, 16.388], [3.94, 9.606, 19.867], [2.172, 0.189, 18.348], [2.19, 9.651, 21.825], [2.191, 0.521, 20.351], [0.442, 6.884, 20.061], [9.192, 0.522, 20.349], [5.692, 1.96, 21.875], [5.691, 4.402, 21.827], [4.272, 2.992, 16.019], [0.395, 5.293, 16.198], [7.442, 3.106, 21.451], [3.942, 1.634, 20.062], [4.866, 7.055, 14.319], [3.942, 6.883, 20.064], [7.44, 4.357, 19.868], [2.189, 4.401, 21.828], [5.7, 1.595, 16.588], [9.192, 5.771, 20.352], [7.531, 3.933, 17.698], [1.962, 2.632, 11.611], [7.419, 2.516, 16.198], [2.486, 4.172, 12.721], [4.026, 4.239, 17.703], [9.192, 4.4, 21.824], [3.056, 0.894, 14.175], [7.313, 9.452, 17.704], [5.693, 9.652, 21.824], [0.45, 4.098, 17.844], [2.471, 1.942, 15.722], [3.942, 3.106, 21.452], [7.364, 9.502, 14.292], [3.883, 5.779, 16.335], [6.218, 10.205, 12.939], [0.149, 8.546, 14.204], [10.277, 3.931, 13.912], [7.29, 5.257, 16.204], [0.778, 0.694, 16.232], [9.173, 1.428, 16.101]]}, "structure_after_r2SCAN": {"cell_angstrom": [10.5, 10.5, 27.0], "elements": "O O O O O Si O Si O O O O Si O Si O Si O Si O O O O Si O Si Si Si O Si O O O Si O Si Si O Si Si O O Si O O Si O Si O O O O O O O Si Si O O O O Si O O O O O O Si O O Si O O O O Hf O Hf Hf Hf Hf O O O O O O O Hf O O O O O O Hf O Hf Hf O O O O O O Hf O O O O Hf O Hf O O O Hf O Hf O O O O Hf O O O O O Hf Hf Hf O O Hf Hf O O Hf O Hf Hf Hf Mg O O Mg Mg O O Mg", "tags": "11101000101010011001111111101001000111111101001000110011101000000100001011211122222121222121112122121111212211212121222222112212221211111211211211111111", "positions_angstrom": [[4.097, 1.866, 10.049], [2.766, 7.549, 9.726], [5.22, 7.08, 10.637], [7.817, 4.798, 7.889], [3.525, 0.084, 16.298], [1.522, 1.25, 6.138], [5.402, 3.393, 7.632], [4.64, 0.647, 6.27], [2.063, 6.278, 14.201], [2.52, 8.545, 5.318], [3.892, 4.972, 9.632], [1.077, 5.396, 6.619], [4.364, 0.45, 9.301], [9.558, 6.74, 7.85], [8.636, 4.002, 6.733], [9.398, 1.106, 9.242], [3.337, 6.972, 13.44], [3.071, 0.876, 6.024], [10.462, 2.067, 8.492], [8.964, 9.93, 14.22], [9.524, 5.207, 9.994], [7.501, 6.79, 9.435], [9.919, 1.788, 14.19], [8.408, 6.448, 13.149], [7.26, 0.874, 10.809], [9.942, 0.403, 13.354], [2.462, 10.038, 12.998], [1.106, 8.886, 6.036], [7.289, 6.175, 12.006], [4.436, 5.568, 5.637], [0.708, 10.421, 5.576], [0.535, 3.108, 9.612], [4.964, 9.688, 5.636], [10.241, 6.297, 6.431], [1.336, 2.779, 5.533], [6.403, 10.086, 11.34], [3.78, 6.44, 10.382], [9.62, 0.516, 11.799], [3.344, 1.813, 11.498], [8.77, 1.363, 10.725], [3.274, 6.065, 11.983], [8.829, 5.126, 14.038], [2.011, 4.146, 6.165], [8.927, 2.93, 11.141], [1.316, 8.785, 7.662], [4.153, 4.334, 8.117], [4.055, 2.894, 12.505], [5.995, 3.208, 6.108], [0.04, 7.7, 5.653], [4.352, 5.691, 7.258], [0.428, 4.396, 12.085], [0.811, 9.9, 13.26], [7.597, 3.036, 6.002], [9.241, 5.176, 5.764], [2.915, 10.237, 9.12], [10.166, 3.919, 10.72], [6.825, 7.185, 10.821], [9.753, 3.099, 7.474], [7.255, 8.689, 11.207], [5.626, 4.54, 5.243], [3.855, 8.33, 7.557], [4.02, 8.399, 5.928], [4.667, 7.1, 5.191], [5.421, 1.825, 5.504], [1.115, 1.322, 7.684], [5.267, 9.97, 10.189], [2.792, 3.655, 7.518], [5.012, 0.698, 7.854], [2.661, 8.774, 8.58], [3.067, 4.83, 5.123], [3.072, 0.193, 11.668], [8.626, 5.834, 8.819], [-0.25, 7.562, 16.018], [5.333, 5.07, 18.017], [1.815, 1.464, 21.721], [1.744, 5.143, 18.054], [0.235, 9.259, 17.38], [6.589, 9.964, 15.869], [7.064, 7.862, 21.294], [1.813, 5.276, 20.199], [0.064, 7.863, 21.297], [0.064, 2.612, 21.296], [7.065, 6.389, 19.906], [8.8, 9.905, 17.803], [0.064, 9.114, 19.712], [1.665, 3.281, 14.427], [0.065, 1.14, 19.906], [5.315, 6.717, 21.72], [0.065, 3.864, 19.714], [5.428, 6.226, 16.199], [8.812, 9.156, 21.667], [2.992, 8.514, 13.127], [1.764, 2.645, 17.374], [7.397, 7.2, 16.986], [8.813, 1.464, 21.72], [7.708, 7.282, 14.431], [3.565, 7.862, 21.297], [7.063, 1.139, 19.906], [3.506, 9.189, 17.635], [5.313, 5.276, 20.198], [9.072, 2.46, 17.419], [4.992, 7.887, 17.213], [2.016, 7.941, 17.034], [9.676, 7.269, 12.699], [1.814, 6.715, 21.722], [8.818, 5.023, 17.972], [5.313, 0.026, 20.196], [8.814, 6.715, 21.722], [5.349, -0.17, 18.108], [5.362, 2.526, 17.928], [3.562, 3.862, 19.715], [8.688, 6.031, 15.962], [7.064, 9.113, 19.71], [1.652, 6.155, 16.212], [3.562, 9.112, 19.713], [1.791, -0.284, 18.207], [1.812, 9.157, 21.67], [1.813, 0.027, 20.197], [0.064, 6.39, 19.907], [8.814, 0.027, 20.195], [5.314, 1.466, 21.721], [5.313, 3.908, 21.672], [3.902, 2.563, 15.903], [0.035, 4.862, 15.986], [7.064, 2.611, 21.297], [3.564, 1.14, 19.907], [4.673, 6.806, 14.326], [3.564, 6.388, 19.91], [7.062, 3.863, 19.713], [1.811, 3.906, 21.673], [5.335, 1.154, 16.415], [8.814, 5.276, 20.197], [7.169, 3.506, 17.509], [1.871, 2.454, 11.619], [7.067, 2.068, 16.04], [2.391, 3.998, 12.752], [3.651, 3.752, 17.557], [8.813, 3.905, 21.67], [2.84, 0.646, 14.054], [6.922, 8.997, 17.552], [5.314, 9.157, 21.669], [0.059, 3.698, 17.68], [2.081, 1.56, 15.588], [3.564, 2.611, 21.298], [7.087, 9.218, 14.108], [3.548, 5.33, 16.247], [5.995, 10.178, 12.865], [-0.244, 8.353, 14.103], [10.182, 3.733, 13.904], [6.952, 4.838, 15.994], [0.435, 0.202, 16.088], [8.853, 1.024, 15.929]]}, "run_times": ["melt and quench of 2 cells with the learned potential PET-MAD, 64 runs (152 atoms): 2,771 to 5,399 s each on 4 vCPUs (AMD EPYC, Intel Xeon).", "r²SCAN relaxation, 128 runs (152 atoms): 72 to 537 s each on 16 vCPUs (AMD EPYC, Intel Xeon).", "HSE06 single point, 4 runs (152 atoms): 340 to 747 s each on 16 vCPUs (AMD EPYC, Intel Xeon)."]}